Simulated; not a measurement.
{"formula": "MnCl2·4H2O", "space_group": "P2_1/c", "property": "relaxed structure and formation energy", "method": {"name": "r²SCAN+U+rVV10 (U = 1.7 eV on Mn)", "program": "dft", "known_error": "On molecular and organic crystals with hydrogen in our tests, none with a Hubbard U, it put 14 formation energies 0.1 eV per atom below their measured enthalpies, and made volumes 5% too small, on average. Its competing phases and elements may have used any of our builds. Put on one zero, their energies agreed within 0.13 meV per atom in nine of ten, but about one magnetic run in fifty ended in another state."}, "notes": ["The hull is built from a list of measured and predicted phases of these elements, in the same method. Most of those were relaxed by a learned potential and then loosely by DFT, which in a few left the potential's cell as it was.", "The energies of the metals with a U, and of O₂, F₂ and Cl₂, each have a shift that is fitted to measured formation enthalpies.", "The formation energy leaves out zero-point energy, which matters with so much hydrogen.", "A label such as O1 counts that element's sites, in the structure's order.", "The formation energy is relative to Mn's fitted energy, O₂'s fitted energy, H₂ molecules and Cl₂'s fitted energy.", "Our list of phases has no other structure of this formula, so none was compared.", "In our tests on oxides of divalent Mn or Ni, the gap in r²SCAN with a U was mostly too narrow, by up to 1.8 eV.", "r²SCAN+U+rVV10 can choose the wrong magnetic order, or give one to a crystal that really has none."], "caution": "Some of these results are doubtful; see the notes after them.", "values": {"formation_energy_eV_per_atom": -1.215, "energy_above_hull_meV_per_atom": 0, "band_gap_eV": 4.39, "gap_is_direct": false, "least_direct_gap_eV": 4.41, "density_g_per_cm3": 2.14, "volume_Å3_per_atom": 10.22, "magnetic_order": "antiferromagnetic", "kind_of_order_is_decided_in_this_method": false, "net_moment_μB_per_formula_unit": 0.0, "dimensions_of_bonding": 0, "is_polar": false, "nearest_neighbours_Å": {"O–H": 0.97, "H–Cl": 2.13, "Mn–O": 2.17}, "neighbours": {"Mn": "4 O (2 at 2.17, 1 at 2.20 and 1 at 2.23 Å) and 2 Cl at 2.49 and 2.52 Å [MnO₄Cl₂ octahedron, angles 81 to 96°]", "O1, O2, O3 and O4": "2 H at 0.97 to 0.98 Å (103 to 109° apart) and 1 Mn at 2.17 to 2.23 Å", "H1 and H7": "1 O at 0.98 Å, facing 1 Cl at 2.13 to 2.14 Å (O–H···Cl 164 to 172°)", "H2, H3, H4 and H6": "1 O at 0.97 to 0.98 Å, facing 1 Cl at 2.26 to 2.36 Å (O–H···Cl 145 to 158°)", "H5 and H8": "1 O at 0.98 Å, facing 1 O at 1.80 to 1.83 Å (O–H···O 173 to 177°)", "Cl1 and Cl2": "1 H at 2.13 to 2.14 Å (bonded to another atom) and 1 Mn at 2.49 to 2.52 Å"}, "lowest_mixture_of_other_formulas": [{"formula": "MnCl2·2H2O", "space_group": "C2/m", "share_of_atoms": 0.6, "formation_energy_eV_per_atom": -1.288, "structure_is_from": "the Materials Project"}, {"formula": "H2O", "space_group": "R-3", "share_of_atoms": 0.4, "formation_energy_eV_per_atom": -1.085, "structure_is_from": "the Materials Project"}], "energy_above_that_mixture_meV_per_atom": -8}, "measured": ["Measured at an unlisted temperature: a = 6.186 Å, b = 9.514 Å, c = 11.835 Å and β = 111.23° (Hwang and Ha, Zeitschrift für Kristallographie - New Crystal Structures 224, 517, 2009; COD 8103034). The relaxed volume is 5.6% smaller. In the measured cell, the relaxed fractional coordinates put every atom but H within 0.11 Å of its measured place, and every H within 0.32 Å. A measured place of H is often rough, above all where it was found with X-rays, which hardly see H and put it too near the atom that it is bonded to.", "The measured magnetic order is antiferromagnetic, down to 0.4 K, from an anomaly in thermal expansion, on a single crystal (Gonano et al., Journal of Applied Physics, 1968).", "The measured Néel temperature is 1.62 K, from an anomaly in thermal expansion, on a single crystal (Gonano et al., Journal of Applied Physics, 1968).", "A real order can be non-collinear, or repeat over a longer distance than any of the few arrangements that are calculated.", "Measured: density 2.01 g/cm³ (monoclinic).", "Measured: density 2.01 g/cm³ (monoclinic, specific gravity).", "Measured: density 2010 kg/m³ (monoclinic, 298 K).", "Measured: formation enthalpy -407 kcal/mol for MnCl2(H2O)4 (298 K).", "Measured: formation enthalpy -1.177 eV/atom (298 K).", "Measured: volume 10.82 Å³/atom (293 K, diffraction)."], "structure": {"cell": {"a": 6.049, "b": 9.28, "c": 11.684, "beta": 110.83}, "sites": [["Mn", "4e", 0.2494, 0.1683, 0.2375], ["O", "4e", 0.044, 0.6155, 0.1965], ["O", "4e", 0.1687, 0.5339, 0.6374], ["O", "4e", 0.4808, 0.729, 0.3395], ["O", "4e", 0.5023, 0.5291, 0.1292], ["H", "4e", 0.0141, 0.6493, 0.1126], ["H", "4e", 0.068, 0.512, 0.1913], ["H", "4e", 0.0118, 0.5736, 0.5965], ["H", "4e", 0.2785, 0.5801, 0.6049], ["H", "4e", 0.321, 0.6925, 0.2938], ["H", "4e", 0.3682, 0.5562, 0.0575], ["H", "4e", 0.4811, 0.1957, 0.0758], ["H", "4e", 0.5028, 0.0758, 0.6391], ["Cl", "4e", 0.0346, 0.6897, 0.9365], ["Cl", "4e", 0.3513, 0.1314, 0.8887]], "relaxed_in": "r²SCAN+U+rVV10 (U = 1.7 eV on Mn)", "before_relaxation": {"source": "a measured one from the Crystallography Open Database", "space_group": "P2_1/c", "cell": {"a": 6.186, "b": 9.514, "c": 11.835, "beta": 111.23}, "sites": [["Mn", "4e", 0.2464, 0.1712, 0.2329], ["O", "4e", 0.0317, 0.613, 0.1993], ["O", "4e", 0.1735, 0.5259, 0.6325], ["O", "4e", 0.487, 0.7285, 0.3429], ["O", "4e", 0.4988, 0.5388, 0.1312], ["H", "4e", 0.007, 0.64, 0.13], ["H", "4e", 0.053, 0.537, 0.2], ["H", "4e", 0.057, 0.563, 0.611], ["H", "4e", 0.261, 0.565, 0.614], ["H", "4e", 0.359, 0.702, 0.307], ["H", "4e", 0.399, 0.568, 0.077], ["H", "4e", 0.482, 0.201, 0.092], ["H", "4e", 0.499, 0.043, 0.637], ["Cl", "4e", 0.0329, 0.6927, 0.9388], ["Cl", "4e", 0.3459, 0.1337, 0.8816]]}}, "notes_on_the_results": {"notes": ["DFT reaches this structure both by itself and after a learned potential has taken the relaxation's first steps. No distortion of lower symmetry was looked for, except any that an order of spins or orbitals brings, so the crystal may be unstable against one.", "The lowest orders that were compared lie within 1 meV per magnetic atom of each other, so in this method the crystal would order only below about 10 K, if at all, unless other pairs of spins couple more strongly.", "Its volume ends 6% smaller than in the measured structure from which it began. The calculation leaves out thermal and zero-point expansion.", "The strongest bonds, judged by their lengths, form separate MnO₄H₈Cl₂ groups, and the shortest contact between those is O–H at 1.80 Å. Between atoms other than H it is O–O at 2.78 Å.", "The relaxed crystal is itself among the listed phases, one from the Materials Project, and the Materials Project or the COD lists a sample in its space group.", "The magnetic order is undecided, since the lowest states are too close to rank with confidence.", "The gap depends on the order: in r²SCAN+U+rVV10 and on the same k-points, another state, with a net moment of 2.5 μB per formula unit, has a gap that is 0.19 eV narrower.", "Occupations of the d shells' natural orbitals, out of 1 for each spin, with U = 1.7 eV on Mn: Mn, majority 1.00 × 3, 0.99 × 2 and minority 0.09, 0.08, 0.02 × 2, 0.01.", "The band gap is indirect, from the zone-boundary point k = (0.5, 0, 0) to Γ. The least direct gap lies at Γ. Here k is in the reciprocal axes of the conventional cell."]}, "run_times": {"relaxation_and_ground_state": ["The learned potential PET-OMat, first guess at the structure, which DFT may not use (60 atoms): 13 s on 4 vCPUs (AMD EPYC).", "r²SCAN+U+rVV10 single point, 17 runs (spin-polarised): from 12 s (60 atoms, 16 k-points, light settings) to 32 s (120 atoms, 8 k-points, light settings) on 16 vCPUs (Intel Xeon), summing to 5.9 min.", "r²SCAN+U+rVV10 relaxation, 5 runs (60 atoms, spin-polarised): from 52 s (12 k-points, 9 steps) to 2.1 min (60 k-points, 2 steps) on 16 vCPUs (Intel Xeon), summing to 6.1 min.", "r²SCAN+U+rVV10 single point with band energies, 2 runs (60 atoms, 60 k-points, spin-polarised): 70 s (bands at 69 k-points) and 1.7 min (bands at 20 k-points) on 16 vCPUs.", "Together these used 4.0 vCPU-hours."]}}